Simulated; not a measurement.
{"material": "amorphous SiO₂/largely crystalline HfO₂ with an oxide layer of Ba, at 3.6×10¹⁴ cations/cm²", "family": "thinner and thicker dipole layers between amorphous silica and largely crystalline hafnia", "design": {"dopant": "Ba", "codopant": null, "share": 50, "cations": 4}, "added_cations_1e14_per_cm2": {"Ba": 3.63}, "method": "Learned potentials made this structure. NEP89 quenched the two films, and PET-MAD relaxed them, and then, with every mass set to 25 u, melted the middle of the stack at 5000 K, held it at 3200 K for 4.5 ps, cooled it to 1400 K in 9 ps and then to 100 K, and relaxed it. r²SCAN at 500 eV (PAW, Γ point, dipole correction) then relaxed it for up to 12 steps, towards 0.12 eV/Å. Atoms tagged 0 stayed where the potentials put them, and those tagged 2 moved as one body. The undoped stacks' and crystalline oxides' values were calculated beforehand in the DFT code, with the same PAW files. A threshold shift is the vacuum step of a blank, which is the same stack with a layer of HfO₂, less this stack's. The blank's layer has as many cations as this one. What HSE06 adds to the blank is taken from a blank with eight. No cell was tested for whether bonds still join the silica to the hafnia.", "check_against_measurements": "At this dose the method failed its check. With La, Al and Y, mean shifts from the blank were 0.165 V off, where predicting no shift gives 0.166, though the three came out in the measured order. From the stack with no layer, which wasn't the check's zero, they were 0.05 V off. The measured values were interpolated or scaled from other doses, and the other elements and quantities are unchecked at this one. No measured shift was compared for Ba.", "limits": "There is no silicon channel, gate metal or fixed charge, and the layer was put at the interface by hand. The potentials have no explicit long-range electrostatics. PET-MAD's energies favour large dipoles more than r²SCAN's do, so it probably exaggerates differences between layers. The slab's free faces can set its gap. The melt's height is fixed by an assumed volume for each oxide, which the added thickness mostly repeats.", "note": "This is one small glass. Its step scatters from glass to glass by 0.6 to 1.2 V, depending on the layer, so only the mean of many is a prediction. A state's shares are as the DFT code divides it among the atoms, and another division would give other shares.", "zero_of_the_shifts": "The blank only adds HfO₂ to HfO₂, which should shift nothing, yet its vacuum step lies 0.21 ± 0.05 V from that of the stack with no layer, for an unknown cause. So the zero of these shifts is unsure by about that much, and those from the blank were mostly more negative than the measured ones.", "threshold_shift_of_all_cells_V": {"mean": -0.871, "standard_error": 0.087, "cells": 127, "mean_from_the_stack_with_no_layer": -0.658}, "r2SCAN": {"vacuum_step_hafnia_less_silica_eV": -0.859, "slab_gap_eV": 4.133, "highest_filled_state_shares": {"O": 0.94, "Si": 0.05, "Hf": 0.0, "Ba": 0.01}, "lowest_empty_state_shares": {"O": 0.54, "Si": 0.03, "Hf": 0.37, "Ba": 0.06}, "threshold_shift_V": -0.328, "largest_force_left_eV_per_angstrom": 0.075, "dopants": {"Ba": {"effective_coordination_number": 4.75, "oxygen_bond_angstrom": 2.673, "share_of_its_oxygens_on_Si": 0.56, "share_of_its_oxygens_on_Hf": 0.62}}, "Si_O_Si_bridges": 44, "oxygens_on_one_Si": 8, "O_O_bonds": 0}, "structure_from_the_learned_potentials": {"cell_angstrom": [10.5, 10.5, 28.0], "elements": "O O O O O O Si O O O O O Si Si O O Si O O Si O O Si Si O O O Si O Si Si O O O O O Si O O O Si O O Si Si Si O Si Si Si Si Si O O Si Si O O O O O Si O O Si O O O O O O O Hf O Hf Hf O Hf Hf Hf O Hf O O O O O O O Hf Hf O Hf Hf O O O O Hf O O O Hf O O O O Hf O O O O O Hf O O O Hf Hf Hf O Hf O O O Hf Hf O O O O O O O O O O Hf Hf O O O Hf O Ba Ba O O O Ba O Ba", "tags": "11011101000011110100001111110101011001101010001011111001111110011000000121112121222212212121211121221121211211122111211112222122112212222121112211111111", "positions_angstrom": [[10.203, 3.277, 10.984], [3.754, 9.401, 13.041], [5.738, 10.232, 6.181], [6.949, 5.376, 13.558], [2.49, 3.523, 11.234], [6.001, 10.327, 11.724], [6.43, 6.566, 7.41], [9.056, 6.89, 11.227], [1.25, 0.537, 7.294], [0.655, 1.933, 5.174], [3.642, 8.702, 6.619], [6.142, 5.999, 8.931], [4.863, 2.368, 13.704], [4.849, 6.392, 9.847], [10.064, 1.24, 8.955], [8.394, 9.404, 11.3], [0.728, 7.141, 7.81], [2.162, 1.743, 9.389], [9.621, 7.134, 5.264], [8.644, 1.46, 8.149], [10.139, 5.967, 7.568], [3.02, 0.403, 5.501], [4.02, 3.734, 10.669], [7.848, 9.798, 14.523], [7.732, 3.989, 11.418], [8.205, 1.46, 11.134], [0.267, 8.224, 12.093], [1.014, 4.068, 11.576], [0.461, 9.756, 5.069], [6.594, 4.211, 12.558], [0.999, 1.764, 8.331], [3.931, 5.022, 9.747], [2.16, 6.698, 7.158], [0.726, 7.425, 9.437], [6.389, 2.838, 13.5], [4.944, 6.432, 6.695], [1.363, 0.512, 5.678], [8.116, 2.766, 9.042], [7.26, 9.405, 17.225], [7.773, 0.113, 7.922], [3.651, 1.09, 9.438], [8.379, 9.39, 5.752], [5.092, 4.104, 11.851], [7.14, 9.61, 6.809], [4.124, 10.233, 6.559], [3.674, 7.267, 7.33], [7.966, 0.442, 13.362], [10.28, 2.947, 6.159], [0.188, 7.007, 10.889], [9.073, 8.241, 12.171], [4.379, 10.437, 12.025], [8.603, 2.922, 10.59], [1.054, 3.984, 13.233], [0.056, 8.493, 7.215], [9.87, 8.713, 5.762], [7.555, 0.19, 11.816], [4.202, 1.486, 12.558], [0.923, 5.636, 11.247], [4.526, 2.397, 9.875], [3.982, 3.88, 17.088], [8.898, 10.448, 15.545], [9.252, 5.818, 6.212], [8.962, 2.128, 6.697], [5.184, 6.939, 11.271], [2.299, 4.642, 14.147], [9.746, 4.379, 5.568], [3.961, 7.389, 8.925], [6.796, 8.162, 7.473], [7.65, 5.815, 6.617], [4.055, 0.388, 8.052], [0.745, 3.134, 7.474], [3.673, 10.448, 10.569], [5.224, 6.655, 21.401], [10.229, 4.415, 17.557], [5.516, 10.415, 16.791], [1.564, 5.555, 17.515], [5.224, 2.771, 22.874], [7.018, 8.113, 18.754], [3.474, 4.067, 22.504], [1.712, 0.206, 17.574], [1.724, 2.772, 22.877], [6.976, 9.318, 22.502], [10.474, 0.288, 21.116], [6.974, 2.817, 20.92], [6.537, 6.9, 17.135], [5.227, 8.023, 22.872], [5.224, 10.463, 22.926], [6.303, 9.606, 14.958], [3.472, 2.816, 20.92], [3.119, 2.476, 15.863], [3.474, 9.317, 22.502], [8.794, 9.468, 19.168], [6.972, 4.067, 22.504], [0.105, 2.94, 18.794], [5.16, 9.332, 18.493], [1.896, 4.041, 18.845], [3.474, 0.289, 21.113], [6.874, 1.363, 17.262], [8.722, 6.653, 21.402], [10.478, 8.068, 20.916], [1.817, 9.296, 19.036], [8.692, 1.927, 19.172], [10.475, 9.315, 22.503], [1.718, 1.562, 19.23], [3.476, 5.54, 21.115], [0.323, 7.012, 16.975], [5.239, 1.615, 19.33], [1.724, 6.653, 21.4], [10.435, 1.61, 17.31], [3.565, 1.34, 17.455], [6.937, 4.249, 17.422], [8.725, 8.022, 22.873], [8.724, 10.464, 22.931], [6.795, 2.798, 18.773], [4.774, 1.559, 15.123], [3.649, 3.546, 14.068], [10.475, 2.815, 20.922], [8.773, 0.244, 17.654], [10.464, 8.139, 18.757], [3.614, 2.859, 18.898], [0.022, 9.591, 17.293], [5.226, 1.404, 21.402], [3.476, 8.066, 20.918], [1.724, 5.213, 22.928], [5.224, 5.213, 22.929], [5.263, 5.456, 17.778], [1.724, 1.403, 21.404], [8.726, 2.772, 22.877], [5.217, 6.887, 19.298], [5.194, 4.149, 19.308], [8.721, 5.213, 22.93], [6.973, 5.539, 21.115], [1.622, 6.767, 19.226], [6.978, 8.068, 20.917], [1.724, 8.022, 22.871], [6.977, 0.291, 21.114], [1.725, 10.463, 22.93], [3.47, 8.175, 18.614], [10.473, 4.067, 22.506], [2.675, 6.15, 13.966], [3.446, 6.526, 17.318], [8.727, 6.935, 19.136], [8.726, 1.405, 21.405], [10.472, 5.54, 21.116], [5.212, 7.266, 13.621], [1.82, 8.668, 14.553], [1.772, 4.205, 15.644], [3.186, 9.353, 16.813], [8.49, 8.4, 13.724], [9.961, 2.173, 14.802], [1.737, 1.09, 15.509], [8.536, 5.846, 16.144]]}, "structure_after_r2SCAN": {"cell_angstrom": [10.5, 10.5, 28.0], "elements": "O O O O O O Si O O O O O Si Si O O Si O O Si O O Si Si O O O Si O Si Si O O O O O Si O O O Si O O Si Si Si O Si Si Si Si Si O O Si Si O O O O O Si O O Si O O O O O O O Hf O Hf Hf O Hf Hf Hf O Hf O O O O O O O Hf Hf O Hf Hf O O O O Hf O O O Hf O O O O Hf O O O O O Hf O O O Hf Hf Hf O Hf O O O Hf Hf O O O O O O O O O O Hf Hf O O O Hf O Ba Ba O O O Ba O Ba", "tags": "11011101000011110100001111110101011001101010001011111001111110011000000121112121222212212121211121221121211211122111211112222122112212222121112211111111", "positions_angstrom": [[10.148, 3.079, 11.023], [3.694, 8.945, 12.866], [5.738, 10.232, 6.181], [6.844, 4.832, 13.828], [2.454, 3.447, 11.275], [5.902, 10.17, 11.651], [6.43, 6.566, 7.41], [8.934, 6.649, 10.981], [1.25, 0.537, 7.294], [0.655, 1.933, 5.174], [3.642, 8.702, 6.619], [6.142, 5.999, 8.931], [4.73, 1.833, 13.72], [4.841, 6.354, 9.848], [10.068, 1.232, 8.932], [8.285, 9.19, 11.305], [0.728, 7.141, 7.81], [2.156, 1.718, 9.39], [9.621, 7.134, 5.264], [8.644, 1.46, 8.149], [10.139, 5.967, 7.568], [3.02, 0.403, 5.501], [3.985, 3.662, 10.734], [7.628, 9.102, 14.559], [7.64, 3.723, 11.548], [8.242, 1.23, 11.437], [0.06, 7.911, 12.104], [0.942, 3.843, 11.673], [0.461, 9.756, 5.069], [6.483, 3.811, 12.679], [0.999, 1.764, 8.331], [3.959, 4.952, 9.794], [2.16, 6.698, 7.158], [0.737, 7.266, 9.462], [6.219, 2.333, 13.381], [4.944, 6.432, 6.695], [1.363, 0.512, 5.678], [8.027, 2.556, 9.208], [7.176, 8.166, 17.352], [7.773, 0.113, 7.922], [3.623, 1.012, 9.468], [8.379, 9.39, 5.752], [4.998, 4.012, 11.974], [7.14, 9.61, 6.809], [4.124, 10.233, 6.559], [3.674, 7.267, 7.33], [7.696, -0.094, 13.556], [10.28, 2.947, 6.159], [0.087, 6.762, 10.846], [8.857, 7.898, 12.051], [4.272, 10.08, 11.925], [8.556, 2.665, 10.754], [0.961, 3.543, 13.293], [0.056, 8.493, 7.215], [9.87, 8.713, 5.762], [7.451, -0.07, 11.944], [3.958, 1.072, 12.557], [0.796, 5.426, 11.37], [4.499, 2.291, 9.992], [3.741, 2.816, 17.278], [8.774, 9.499, 15.614], [9.252, 5.818, 6.212], [8.962, 2.128, 6.697], [5.202, 6.883, 11.271], [2.214, 3.974, 14.315], [9.746, 4.379, 5.568], [3.961, 7.389, 8.925], [6.796, 8.162, 7.473], [7.65, 5.815, 6.617], [4.055, 0.388, 8.052], [0.745, 3.134, 7.474], [3.583, 10.249, 10.463], [5.159, 5.36, 21.549], [10.177, 3.072, 17.61], [5.406, 9.199, 17.129], [1.522, 4.321, 17.698], [5.158, 1.476, 23.022], [6.984, 6.86, 18.913], [3.409, 2.772, 22.652], [1.69, -0.997, 17.681], [1.659, 1.476, 23.024], [6.91, 8.023, 22.65], [10.409, -1.007, 21.264], [6.909, 1.522, 21.068], [6.456, 5.677, 17.31], [5.162, 6.728, 23.02], [5.159, 9.168, 23.074], [6.144, 8.798, 15.124], [3.407, 1.521, 21.067], [3.055, 1.5, 15.889], [3.409, 8.022, 22.65], [8.752, 8.203, 19.257], [6.907, 2.772, 22.652], [0.041, 1.672, 18.945], [5.152, 8.07, 18.796], [1.782, 2.814, 19.06], [3.409, -1.006, 21.26], [6.822, 0.15, 17.429], [8.657, 5.358, 21.55], [10.412, 6.773, 21.064], [1.77, 8.077, 19.112], [8.637, 0.653, 19.301], [10.409, 8.02, 22.651], [1.689, 0.299, 19.357], [3.41, 4.245, 21.263], [0.204, 5.721, 17.226], [5.139, 0.33, 19.425], [1.659, 5.358, 21.548], [10.434, 0.347, 17.463], [3.476, 0.279, 17.45], [6.84, 3.004, 17.56], [8.66, 6.727, 23.021], [8.659, 9.169, 23.079], [6.724, 1.544, 18.917], [4.744, 0.924, 15.055], [3.564, 2.956, 14.194], [10.41, 1.52, 21.07], [8.719, -0.997, 17.743], [10.416, 6.905, 18.887], [3.518, 1.64, 19.033], [-0.013, 8.363, 17.359], [5.16, 0.109, 21.549], [3.41, 6.771, 21.065], [1.659, 3.918, 23.075], [5.159, 3.918, 23.077], [5.187, 4.233, 17.936], [1.659, 0.108, 21.552], [8.66, 1.477, 23.025], [5.16, 5.608, 19.466], [5.115, 2.874, 19.436], [8.655, 3.918, 23.078], [6.908, 4.244, 21.262], [1.584, 5.544, 19.402], [6.913, 6.773, 21.064], [1.659, 6.726, 23.019], [6.912, -1.004, 21.262], [1.66, 9.168, 23.077], [3.435, 6.935, 18.819], [10.408, 2.772, 22.654], [2.58, 5.502, 14.252], [3.376, 5.367, 17.514], [8.664, 5.657, 19.303], [8.661, 0.11, 21.553], [10.407, 4.244, 21.264], [5.081, 6.693, 13.652], [1.782, 8.096, 14.327], [1.66, 3.274, 15.709], [3.318, 8.273, 16.975], [8.171, 7.841, 13.542], [9.954, 1.321, 15.143], [1.695, 0.074, 15.512], [8.445, 4.687, 16.304]]}, "run_times": ["melt and quench of 2 cells with the learned potential PET-MAD, 64 runs (152 atoms): 2,449 to 5,325 s each on 4 vCPUs (AMD EPYC, Intel Xeon).", "r²SCAN relaxation, 127 runs (152 atoms): 85 to 1,193 s each on 16 vCPUs (AMD EPYC, Intel Xeon).", "HSE06 single point, 4 runs (152 atoms): 328 to 542 s each on 16 vCPUs (AMD EPYC)."]}